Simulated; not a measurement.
{"conductor": "NiSi (MnP type)", "space_group": "Pnma", "boundary": "(110) twin boundary", "disorientation_deg": 67, "guest": "Ag in place of Ni", "series": ["The resistance that guests add to the (110) twin boundary of NiSi (MnP type)", "The resistance that Ag adds to conductors' grain boundaries"], "method": "Landauer transmission at zero bias between two semi-infinite perfect crystals, from plane-wave PAW DFT in our DFT code, in r²SCAN, PBEsol and LAK (the meta-GGA of Lebeda, Aschebrock and Kümmel), all on one structure. The junction's potential comes from a slab of 138 atoms, with about 15 Å or more of each crystal, k-points that span 38 Å or more, a Gaussian smearing of 0.1 eV and no search for lower electronic states. Each crystal's potential comes from a bulk run of its own. The plane waves fade out smoothly around 480 eV in r²SCAN, 360 eV in PBEsol and 570 eV in LAK. The conductance per area, G, is averaged over the electrons' energies at 300 K, with the atoms at rest, and is summed over 1,086 inequivalent k-points in r²SCAN, which the program refined. With G₁ and G₂ the perfect crystals' ballistic conductances, the specific resistance is 1/G − (1/G₁ + 1/G₂)/2, a formula that takes the arriving electrons' directions to be randomised. 1 fΩ m² is 10⁻¹⁵ Ω m². Those sizes and methods are of the cell with 2.94 guests per nm². The clean boundary has the same cutoffs, in its own repeat.", "structure_found_by": "The clean boundary is flat, ordered and at 0 K. 999 trials on interatomic potentials, ranked by the learned potential PET-MAD, proposed its forms, at the crystal's own composition. r²SCAN relaxed the best in a periodic bicrystal, whose boundaries are about 13 Å apart, and this is the lowest that ended soundly, or the simplest that ties with it. It was then set between two perfect crystals at r²SCAN's lattice, which were held at the offset of that bicrystal's grains, and r²SCAN relaxed the 18 Å between them again, in a slab with about 7 Å or more of each. At 1.47 guests per nm², a learned potential proposed the guest's sites, r²SCAN relaxed 5 of them, and the lowest sound one was taken. Each denser cell starts from that site in a smaller repeat, with no new search, so it needn't be the lowest form at its coverage, and whether it would form wasn't calculated. Every cell was relaxed as a bicrystal with guests at one of its two boundaries, whose grains could part and slide, and then between perfect crystals as the clean one was. The guests are an ordered array, and not a random one. The dilute guest had no moment over 0.1 μB, so no cell has spin.", "tests": "On 15 ordered grain boundaries in 11 conductors, 25 Å of each crystal in the slab changed the resistance by at most 0.5%. Relaxing a region about 10 Å thicker around each of those boundaries changed its resistance by at most 2%. As a second code, SIESTA with TBtrans repeated 200 of our smaller ordered boundaries in PBEsol, on the same structures and by the same formula. Of those, 95 had a guest, and 183 were drawn at random. It gave no result on 2 more. Our DFT code's whole resistance differed from SIESTA's by a median 1.3%, and by at most 20%. In seven null tests, in which the guest was the host's own atom in a shaken supercell, the resistance came within 1.5% of the clean boundary's, and our margin for a real change is twice that. Without the refined run, what the guests add in the main method moved by a median 0.2% of the clean boundary's resistance, and by at most 3%, in 51 cells of 19 cases. A null test at copper's coherent twin was then 3.6% off, so without that run the margin is 7% at a boundary that reflects under a tenth.", "lab_check": "We found no usable measurement of what a known amount of an impurity adds to a boundary's resistance. On elemental metals' clean boundaries this method missed its lab check, as in earlier studies, since real polycrystals resisted up to several times as much.", "the_dilute_site": {"about": "In r²SCAN, PBEsol and RPBE, on r²SCAN's structures, scaled to each method's lattice, at a fixed length and at 0 K. A negative energy favours the boundary over the guest's lowest such site in the bulk. In 20 tests, twice the area moved such an energy by about 0.04 eV on average (3 to 6% of the mean size), and by 0.2 eV at most. The lab check above isn't of these energies.", "sort": "in place of Ni", "distance_from_the_boundary's_plane_A": 1.34, "segregation_energy_eV": {"r²SCAN": -0.4, "PBEsol": -0.36, "RPBE": -0.37}}, "by_coverage": [{"guests_per_nm2": 1.47, "guests'_spacing_along_their_rows_and_between_those_A": [8.3, 8.2], "doubts": ["Some of these results are doubtful; see the notes after them."], "results": {"r²SCAN": {"specific_resistance_fOhm_m2": 1.2, "conductance_per_fOhm_m2": 0.3503, "perfect_crystal's_ballistic_conductance_per_fOhm_m2": 0.605, "percent_of_channels_reflected": 42.1, "program's_estimate_of_the_k_sum's_error_in_the_conductance_percent": 0.6}, "PBEsol": {"specific_resistance_fOhm_m2": 1.18, "conductance_per_fOhm_m2": 0.3571, "perfect_crystal's_ballistic_conductance_per_fOhm_m2": 0.617, "percent_of_channels_reflected": 42.1, "program's_estimate_of_the_k_sum's_error_in_the_conductance_percent": 0.6}, "LAK": {"specific_resistance_fOhm_m2": 1.22, "conductance_per_fOhm_m2": 0.3458, "perfect_crystal's_ballistic_conductance_per_fOhm_m2": 0.599, "percent_of_channels_reflected": 42.3, "program's_estimate_of_the_k_sum's_error_in_the_conductance_percent": 0.6}}, "clean_boundary's_specific_resistance_fOhm_m2": {"r²SCAN": 1.17, "PBEsol": 1.15, "LAK": 1.19}, "added_resistance_fOhm_m2": {"r²SCAN": 0.03, "PBEsol": 0.03, "LAK": 0.04}, "added_as_percent_of_the_clean": {"r²SCAN": 3, "PBEsol": 3, "LAK": 3}, "agreement": "The change is within our margin of 3% in some of the methods.", "in_r²SCAN": {"guest's_neighbours_within_1.25_times_its_shortest_bonds_A": {"Si": [2.44, 2.46, 2.48, 2.56, 2.59, 2.9], "Ni": [2.66, 2.7, 2.72, 2.74, 2.77]}, "widening_over_the_clean_boundary_A": 0.1, "grains'_slide_from_the_start_A": 0.08, "largest_change_in_a_distance_under_3.5_A_from_the_start_A": 0.03, "guest's_Bader_charge_e": -0.34}, "notes_on_the_results": {"doubts": ["In r²SCAN and PBEsol and LAK this cell or the clean one lacks the second, refined self-consistent run, so their difference is less sure."]}}, {"guests_per_nm2": 2.94, "guests'_spacing_along_their_rows_and_between_those_A": [5.6, 6.1], "doubts": ["Some of these results are doubtful; see the notes after them."], "results": {"r²SCAN": {"specific_resistance_fOhm_m2": 1.2, "conductance_per_fOhm_m2": 0.3511, "perfect_crystal's_ballistic_conductance_per_fOhm_m2": 0.605, "percent_of_channels_reflected": 42.0, "program's_estimate_of_the_k_sum's_error_in_the_conductance_percent": 0.6}, "PBEsol": {"specific_resistance_fOhm_m2": 1.17, "conductance_per_fOhm_m2": 0.3582, "perfect_crystal's_ballistic_conductance_per_fOhm_m2": 0.616, "percent_of_channels_reflected": 41.9, "program's_estimate_of_the_k_sum's_error_in_the_conductance_percent": 0.6}, "LAK": {"specific_resistance_fOhm_m2": 1.21, "conductance_per_fOhm_m2": 0.3469, "perfect_crystal's_ballistic_conductance_per_fOhm_m2": 0.599, "percent_of_channels_reflected": 42.1, "program's_estimate_of_the_k_sum's_error_in_the_conductance_percent": 0.6}}, "clean_boundary's_specific_resistance_fOhm_m2": {"r²SCAN": 1.17, "PBEsol": 1.15, "LAK": 1.19}, "added_resistance_fOhm_m2": {"r²SCAN": 0.02, "PBEsol": 0.02, "LAK": 0.03}, "added_as_percent_of_the_clean": {"r²SCAN": 2, "PBEsol": 2, "LAK": 2}, "agreement": "The change is within our margin of 3% in every method.", "in_r²SCAN": {"guest's_neighbours_within_1.25_times_its_shortest_bonds_A": {"Si": [2.45, 2.47, 2.48, 2.57, 2.62, 2.96], "Ni": [2.66, 2.7, 2.7, 2.78, 2.79]}, "widening_over_the_clean_boundary_A": 0.21, "grains'_slide_from_the_start_A": 0.25, "largest_change_in_a_distance_under_3.5_A_from_the_start_A": 0.24, "guest's_Bader_charge_e": -0.32}, "notes_on_the_results": {"doubts": ["In r²SCAN and PBEsol and LAK this cell or the clean one lacks the second, refined self-consistent run, so their difference is less sure."]}}], "the_boundary": {"about": "In r²SCAN, for the clean boundary in the periodic bicrystal. A bond joins unlike atoms within 2.94 Å. An atom is disturbed if its neighbours lie, as a root mean square, over a tenth of the shortest bond from their places in either grain.", "lattice_constants_A": [5.111, 3.345, 5.569], "energy_J_m2": 0.647, "excess_volume_A3_per_A2": -0.05, "repeat's_area_A2": 34.0, "the_boundary's_plane_is": "a glide plane", "disturbed_atoms_per_nm2": 35.3, "net_bonds_missing_per_nm2": 0.0, "shortest_distances_A": {"bicrystal": {"Ni–Ni": 2.6, "Ni–Si": 2.25, "Si–Si": 2.5}, "bulk": {"Ni–Ni": 2.64, "Ni–Si": 2.26, "Si–Si": 2.65}}}, "structure_at_2.94_guests_per_nm2": {"guest's_place_among_the_atoms_between_counted_from_0": 21, "repeat_in_the_plane_A": [[5.5689, 0.0, 0.0], [0.0, 6.1081, 0.0]], "lower_crystal": {"fills_the_heights_below_A": 3.453, "vectors_A": [[5.5689, 0.0, 0.0], [0.0, 6.1081, 0.0], [0.0, -1.8314, 2.7987]], "atoms_A": [["Ni", 2.44, 0.808, 2.775], ["Ni", -0.345, 1.965, 5.53], ["Ni", 0.336, 4.103, 6.93], ["Ni", 3.12, 2.946, 4.174], ["Si", -0.933, 1.54, 3.253], ["Si", 1.852, 1.233, 5.051], ["Si", 3.708, 3.372, 6.451], ["Si", 0.923, 3.678, 4.653]]}, "atoms_between_A": [["Si", 3.71, 5.211, 3.656], ["Ni", 0.339, 5.936, 4.137], ["Ni", 3.125, 2.954, 4.168], ["Si", 0.933, 3.684, 4.645], ["Si", 1.861, 1.236, 5.056], ["Ni", 5.228, 1.974, 5.52], ["Ni", 2.44, 5.094, 5.583], ["Si", 4.64, 5.828, 6.06], ["Si", 3.703, 3.365, 6.43], ["Ni", 0.344, 4.105, 6.916], ["Ni", 3.118, 1.109, 6.997], ["Si", 0.912, 1.839, 7.444], ["Si", 1.827, 5.522, 7.874], ["Ni", 2.43, 3.252, 8.351], ["Ni", 5.219, 0.133, 8.349], ["Si", 4.594, 3.994, 8.775], ["Si", 3.7, 1.558, 9.299], ["Ni", 0.332, 2.313, 9.713], ["Ni", 3.125, 5.443, 9.756], ["Si", 0.98, 0.092, 10.266], ["Si", 1.995, 3.646, 10.611], ["Ag", 5.204, 4.4, 11.286], ["Ni", 2.417, 1.447, 11.287], ["Si", 4.591, 2.022, 11.666], ["Si", 3.569, 5.872, 12.366], ["Ni", 3.047, 3.523, 12.658], ["Ni", 0.285, 0.449, 12.701], ["Si", 0.964, 2.59, 13.22], ["Si", 1.682, 5.007, 13.699], ["Ni", 2.415, 1.064, 14.032], ["Ni", 5.135, 4.289, 14.069], ["Si", 4.582, 0.433, 14.646], ["Si", 3.632, 2.825, 14.932], ["Ni", 0.31, 2.119, 15.472], ["Ni", 3.07, 5.09, 15.579], ["Si", 0.864, 4.357, 15.998], ["Si", 1.811, 0.71, 16.365], ["Ni", 5.178, 6.074, 16.887], ["Ni", 2.398, 2.945, 16.92], ["Si", 4.577, 2.23, 17.366], ["Si", 3.666, 4.654, 17.815], ["Ni", 0.293, 3.931, 18.259], ["Ni", 3.075, 0.807, 18.296], ["Si", 0.882, 0.08, 18.799], ["Si", 1.811, 2.523, 19.187], ["Ni", 5.179, 1.794, 19.652], ["Ni", 2.395, 4.788, 19.72], ["Si", 4.598, 4.047, 20.193], ["Si", 3.671, 0.388, 20.585], ["Ni", 0.296, 5.764, 21.073], ["Ni", 3.079, 2.635, 21.107], ["Si", 0.881, 1.91, 21.58]], "upper_crystal": {"fills_the_heights_above_A": 21.786, "vectors_A": [[-5.5689, 0.0, 0.0], [0.0, -6.1081, 0.0], [0.0, 1.8314, 2.7987]], "atoms_A": [["Ni", 3.076, 5.08, 15.511], ["Ni", 5.861, 3.923, 18.266], ["Ni", 5.18, 1.785, 19.666], ["Ni", 2.396, 2.942, 16.91], ["Si", 6.448, 4.348, 15.99], ["Si", 3.664, 4.655, 17.787], ["Si", 1.808, 2.516, 19.187], ["Si", 4.592, 2.21, 17.389]]}}, "run_times": ["r²SCAN relaxation between two leads, in our DFT code (92 atoms): 12 s on one H200.", "r²SCAN relaxation of a bicrystal and its third vector, in our DFT code (144 atoms): 210 s on 32 vCPUs (AMD EPYC 9755).", "r²SCAN relaxation of a bicrystal and its third vector, in our DFT code (144 atoms): 18 s on one H200.", "r²SCAN relaxation between two leads, in our DFT code, 2 runs (92 to 184 atoms): 116 to 207 s each on 32 vCPUs (AMD EPYC, Intel Xeon).", "r²SCAN transmission in our DFT code, 2 runs (138 to 276 atoms): 1,313 to 11,768 s each on 32 vCPUs (AMD EPYC, Intel Xeon).", "PBEsol transmission in our DFT code, 2 runs (138 to 276 atoms): 1,944 to 11,011 s each on 32 vCPUs (Intel Xeon).", "LAK transmission in our DFT code, in which at least one calculation stopped for want of memory (276 atoms): 1,444 s on 32 vCPUs (Intel Xeon).", "LAK transmission in our DFT code, 2 runs (138 to 276 atoms): 218 to 1,036 s each on one H100.", "LAK transmission in our DFT code (138 atoms): 4,557 s on 32 vCPUs (Intel Xeon).", "r²SCAN relaxation of a bicrystal and its third vector, in our DFT code, 2 runs (72 atoms): 42 to 134 s each on 16 vCPUs (AMD EPYC, Intel Xeon 6975P-C).", "r²SCAN transmission in our DFT code (138 atoms): 139 s on one H100.", "PBEsol transmission in our DFT code (138 atoms): 158 s on one H100."]}